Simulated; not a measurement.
{"formula": "HfAuGa", "space_group": "P-6m2", "property": "Seebeck coefficient against doping and temperature", "of": {"carriers": "holes"}, "method": {"name": "Boltzmann equation at a constant relaxation time, on HSE06's bands with spin–orbit coupling, as our own script fitted them to its levels and r²SCAN's", "program": "The DFT code and BoltzTraP2 26.3.1", "known_error": "In our tests on five undoped semimetals at 300 K, it had the wrong sign in two, and missed the measured coefficients by 8 to 79 μV/K, while it gave another, Fe₂VAl, a false gap of about 1 eV. In later tests with the DFT code on ScAs and WSi₂, whose bands overlap by over 1 eV, it had the right signs, and missed their small coefficients by up to 7 μV/K. Our only test on a doped crystal whose bands overlap by over 0.1 eV in r²SCAN was Cu₃SbSe₄, which is really a semiconductor, and there it missed measured coefficients by up to 370 μV/K."}, "notes": ["Each mass is that of one parabolic band with as many holes and the same conductivity or Seebeck coefficient. Those are of the holes alone, and count the undoped crystal's own among them.", "The values without an axis are for grains of all orientations side by side.", "While one sign of carrier conducts, the coefficient depends on how the relaxation time changes with energy, and not on its length. The second set of values has scattering in proportion to the density of states, which in doped crystals missed measurements by more, nearly always falling short, and sometimes had the wrong sign. Among undoped semimetals it had the measured sign in CoSi, NbP, NbAs, TaAs and ScAs, but on r²SCAN's bands not in Fe₂VAl.", "Doping only moves the Fermi level in the static crystal's bands, which is crude at 10²¹ per cm³. Phonon drag and polarons are left out, and whether the crystal can be so doped or so heated isn't calculated.", "The remaining notes are on the crystal's structure and ground state.", "A real form can lie above another if it is made at high pressure or temperature. DFT can also misrank two forms, as r²SCAN puts rutile above anatase, and hcp Co above bcc."], "caution": "Some of these results are doubtful; see the notes after them.", "values": {"net_doping_per_cm3": [1e+18, 1e+19, 1e+20, 1e+21], "seebeck_coefficient_microvolt_per_K": {"300 K": [-14, -14, -14, 1], "600 K": [-17, -16, -15, 4], "900 K": [-14, -14, -12, 6]}, "seebeck_coefficient_with_scattering_by_density_of_states_microvolt_per_K": {"300 K": [49, 50, 57, 75], "600 K": [98, 98, 100, 63], "900 K": [96, 96, 94, 54]}, "seebeck_coefficient_by_axis_microvolt_per_K": {"a": {"300 K": [-6, -6, -5, 5], "600 K": [-2, -2, -2, 10], "900 K": [4, 4, 5, 15]}, "c": {"300 K": [-42, -42, -42, -14], "600 K": [-61, -61, -60, -24], "900 K": [-70, -70, -68, -34]}}, "conductivity_over_relaxation_time_1e18_per_ohm_m_s": {"300 K": [110, 110, 110, 100], "600 K": [110, 110, 110, 110], "900 K": [120, 120, 120, 120]}, "conductivity_over_relaxation_time_by_axis_1e18_per_ohm_m_s": {"a": {"300 K": [130, 130, 130, 130], "600 K": [130, 130, 130, 130], "900 K": [130, 130, 130, 140]}, "c": {"300 K": [82, 82, 79, 53], "600 K": [83, 83, 80, 59], "900 K": [86, 86, 83, 64]}}, "undoped_seebeck_coefficient_microvolt_per_K": {"300 K": -14, "600 K": -17, "900 K": -14}, "undoped_seebeck_coefficient_with_scattering_by_density_of_states_microvolt_per_K": {"300 K": 49, "600 K": 98, "900 K": 96}, "undoped_seebeck_coefficient_by_axis_microvolt_per_K": {"a": {"300 K": -6, "600 K": -2, "900 K": 4}, "c": {"300 K": -42, "600 K": -61, "900 K": -70}}, "undoped_conductivity_over_relaxation_time_1e18_per_ohm_m_s": {"300 K": 110, "600 K": 110, "900 K": 120}, "undoped_conductivity_over_relaxation_time_by_axis_1e18_per_ohm_m_s": {"a": {"300 K": 130, "600 K": 130, "900 K": 130}, "c": {"300 K": 82, "600 K": 83, "900 K": 86}}, "undoped_carriers_of_each_sign_per_cm3": {"300 K": 9.1e+20, "600 K": 9.4e+20, "900 K": 1e+21}, "fermi_level_below_the_valence_band_top_eV": {"300 K": [0.76, 0.76, 0.76, 0.86], "600 K": [0.77, 0.77, 0.78, 0.89], "900 K": [0.79, 0.79, 0.8, 0.92]}, "conductivity_mass_in_electron_masses": {"300 K": [0.31, 0.31, 0.31, 0.32], "600 K": [0.31, 0.31, 0.31, 0.33], "900 K": [0.32, 0.32, 0.32, 0.34]}, "seebeck_mass_in_electron_masses": {"300 K": [0.4, 0.4, 0.4, 0.4], "600 K": [0.4, 0.4, 0.4, 0.39], "900 K": [0.39, 0.39, 0.39, 0.38]}, "highest_power_factor_over_relaxation_time_1e10_W_per_m_K2_s": {"300 K": 0.019, "600 K": 0.17, "900 K": 0.38}, "doping_at_that_power_factor_per_cm3": {"300 K": 1e+21, "600 K": 1e+21, "900 K": 1e+21}, "seebeck_coefficient_at_that_power_factor_microvolt_per_K": {"300 K": 1, "600 K": 4, "900 K": 6}, "overlap_of_these_bands_eV": 0.86}, "structure": {"cell": {"a": 4.323, "c": 6.715}, "sites": [["Hf", "1a", 0, 0, 0], ["Hf", "1b", 0, 0, 0.5], ["Au", "2h", "1/3", "2/3", 0.2114], ["Ga", "2i", "2/3", "1/3", 0.2919]], "relaxed_in": "r²SCAN", "starting_structure": "a calculated one from the Materials Project"}, "ground_state": {"method": "r²SCAN", "program": "dft", "energy_above_hull_meV_per_atom": 12, "magnetic_order": "none"}, "notes_on_the_results": {"notes": ["The bands are r²SCAN's, corrected by a fit to HSE06's own levels at 38 k-points. Near the edges the fit misses a point that is left out of it by about 2 meV, on average.", "The bands have an overlap of 0.86 eV, against an overlap of 0.77 eV in r²SCAN with spin–orbit coupling. A narrow gap or an overlap can change much with the method, and these results with it. HSE06 was made self-consistent on a thin k-mesh, which can widen a narrow gap by about 0.05 eV.", "Within 0.3 eV of their top, the valence bands have maxima at a point near k = (0, 0, 0.17) (2 valleys, with one spin), at Γ (one valley, with one spin, 0.03 eV lower) and at Γ (one valley, 0.13 eV lower). Here k is in the reciprocal axes of the conventional cell. Valleys with a barrier of under 15 meV between them count as one. Where the coupling parts the spins, a valley that is named for a point may lie beside it.", "BoltzTraP2 interpolated the bands from 680 k-points that symmetry leaves distinct, and misses further points in and around the overlap by about 2 meV.", "If the real crystal has a gap, even HSE06 may leave it too narrow or closed, since the structure was relaxed without one, which can move the bonds that set it.", "The undoped crystal's own electrons and holes change the coefficient by 10 μV/K or more up to 10²¹ per cm³ at 300 K, up to 10²¹ at 600 K and up to 10²¹ at 900 K, and the second set's often at heavier doping and lower temperature too. Those values, of which some even have their sign reversed, hang on the overlap, and on giving electrons and holes the same relaxation time.", "The undoped values hang on the overlap, and the coefficient above all on the assumption that electrons and holes have the same relaxation time. At 300, 600 and 900 K the two sets disagree even in its sign, so the bands alone don't settle it.", "The highest power factor is sought among the dopings of 10¹⁷ to 10²¹ per cm³ that give the coefficient the carriers' own sign, and leave the Fermi level within 0.5 eV of the overlap. At 300, 600 and 900 K it is still rising at one of those limits. At 300, 600 and 900 K its coefficient is under 100 μV/K in size, so the carriers' own conduction of heat would leave a poor thermoelectric.", "The remaining notes are on the crystal's structure and ground state.", "The crystal lies 12 meV per atom above another structure of this formula, one from our own calculations in space group P6_3mc."]}, "run_times": {"this_property": ["r²SCAN+SOC single point with band energies, 11 runs (6 atoms, 600 k-points): from 17 s (bands at 48 k-points) to 37 s (bands at 94 k-points) on 16 vCPUs (AMD EPYC), summing to 5.3 min.", "Gaussian-process model of a hybrid's correction to the bands, 3 runs: 2 s each on 4 vCPUs (AMD EPYC), summing to 6 s.", "HSE06+SOC single point with band energies, 2 runs (6 atoms, 48 k-points, light settings): 4.7 min (bands at 12 k-points) and 6.2 min (bands at 18 k-points) on 16 vCPUs (AMD EPYC).", "BoltzTraP2, band interpolation and Boltzmann transport (6 atoms, 20 bands, 680 irreducible k-points): 60 s on 4 vCPUs (AMD EPYC).", "BoltzTraP2, band interpolation and search for valleys (6 atoms, 20 bands, 680 irreducible k-points): 45 s on 4 vCPUs (AMD EPYC).", "Together these used 4.4 vCPU-hours."]}}